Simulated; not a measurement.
{"series": "Scattering at Al3Li(111), with about 8 annealed adsorbed atoms on each nm²", "what_changes": "the element", "about": "These values are gathered from the members' own records, and the series may have further members that aren't given here. A pair of members is compared in the methods that have both. The methods disagree on it if two put it in opposite orders, each by more than any stated margin, and it's otherwise too close to tell if one is within that margin. Signs are counted likewise. A percentage is null where the mean size is within the margin. Agreement between methods doesn't show that they're right.", "quantities": [{"quantity": "drift_lost", "methods_and_checks": ["Plane-wave PAW DFT in the DFT code gave the probabilities with which the face reflects each Bloch state at the Fermi level of a half-infinite crystal into each other one. Boltzmann's equation then gave what that costs a current along the face, with the crystal's own band velocities and one mean free path for all states. Nothing is fitted. Structures were relaxed in r²SCAN (with rVV10 under a sheet), in cells about 1 nm wide, but for steps and ordered layers. A learned potential first relaxed any defects and roughness, and annealed or melted any cover that was laid at random, which may have ordered. All methods share those structures. Faces and their endings were chosen by their geometry, and not by their energies. drift_lost is 0 for a face that keeps every electron's velocity along it, and 1 for a diffuse one, and it passes 1 where electrons are turned back. One minus it is the specularity that gives a thick film the same resistivity under Fuchs' boundary condition on this crystal's own Fermi surface. That isn't the one that the free-electron formula would fit, nor the share that keeps its wavevector. The added resistivity times the thickness is for one such face on a film that is much thicker than the mean free path, and doesn't depend on that path. Both are means over the current's directions in the face, unless one is named. A point defect's cross-section is the rise in drift_lost over the flat bare face's, times the area for each defect. The atoms are frozen. Left out are roughness on scales beyond the cell, any conduction by surface states or by a covering layer itself, collisions while an electron lingers at the face, and a thin film's own quantised bands. This method missed its lab check. The main method differed from 14 measured rises in resistivity of thin single-crystal films, of 6 elemental metals, by a factor of 1.8 on average (all too low), with a guessed roughness or cover and the other face diffuse. In the one magnet it was over fourfold too low. It differed from 12 measured effects of covering or roughening a face by a factor of 2.0 on average, and on differences between one metal's covers did hardly better than predicting none. Nearly all of those measurements are from one laboratory. No compound has a firm check. Earlier calculations of scattering at faces missed too. For adsorbates in eight small cells, a cutoff of 570 eV, a thicker slab and a denser self-consistent mesh each moved drift_lost by at most 1.5%, four times the summed k-points by at most 3% (but one bare face's by 7%), and a deeper and finer relaxation by at most 6%. Cells 1.5 times as wide moved it by at most 3% for four rough faces and by +13% for an oxidised one, and raised four lone adsorbates' cross-sections by 0 to 23%. A smearing of 0.2 eV can itself change a face's reflections. Quantum wave packets, in tight-binding models fitted to DFT, were run on wide unrelaxed films 4 to 10 nm thick, with a lifetime of 15 fs. Their rise over the bulk's resistivity was the following multiple of this model's for the same finite film: 1.07 to 1.4 for rough Cu(111) and Cu(100), 1.4 to 1.6 for rough Rh(111), 1.6 to 2.4 for rough Mo(100), 0.8 to 0.9 for flat Cu(111), 1.2 to 1.3 for flat Rh(111), and 1.6 to 1.9 for flat Mo(100). On flat Cu(100) they gave a rise of 2 to 4%, where this model gives under 0.5%."], "members": [{"member": "flat and bare", "r²SCAN": 0.685, "PBEsol": 0.685, "LAK": 0.683}, {"member": "about 8 O atoms on each nm², laid at random and annealed", "r²SCAN": 0.879, "PBEsol": 0.896, "LAK": 0.876}], "agreement": {"margin": 0.02, "all methods": {"on_each_member's_sign": {"agree": 2, "disagree": 0}, "on_each_pair's_order": {"agree": 1, "disagree": 0}}, "PBEsol against r²SCAN": {"on_each_member's_sign": {"agree": 2, "disagree": 0}, "on_each_pair's_order": {"agree": 1, "disagree": 0}, "mean_difference": 0.0085, "mean_absolute_difference_as_percent_of_the_mean_size": 1.1, "mean_absolute_difference_in_changes_between_members_as_percent_of_their_mean_size": 8.8}, "LAK against r²SCAN": {"on_each_member's_sign": {"agree": 2, "disagree": 0}, "on_each_pair's_order": {"agree": 1, "disagree": 0}, "mean_difference": -0.0025, "mean_absolute_difference_as_percent_of_the_mean_size": 0.3, "mean_absolute_difference_in_changes_between_members_as_percent_of_their_mean_size": 0.5}}}]}